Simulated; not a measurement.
{"conductor": "OsAl (CsCl type)", "space_group": "Pm-3m (221)", "shape": "a free-standing wire along [111]", "atoms_in_the_bare_cut's_repeat": "Al14Os14", "nominal_diameter_nm_at_r²SCAN's_lattice": 0.96, "series": ["The wires of OsAl (CsCl type) along [111]"], "about": "The ballistic conductance counts the channels that are open along the current, with the atoms at rest. It's the most that this perfect periodic structure could pass, with ideal contacts, and isn't a resistivity: a real line conducts far less once it's longer than a mean free path, and roughness can scatter its surface's states most.", "method": "Plane-wave PAW DFT in VASP, in r²SCAN, PBEsol and RPBE, at 450 eV, with the datasets Al and Os, about 11 Å of vacuum and no dipole correction. The structure is r²SCAN's, and in PBEsol and RPBE it's scaled evenly to that method's own bulk volume, without being relaxed again. The self-consistent run, which gives the work function, has a Gaussian smearing of 0.06 eV, and k-points that span 60 Å or more. In its fixed potential we took the bands and their slopes at 39 k-points in r²SCAN, on a mesh that is 3 times as fine near the Fermi level. Our own script then continued each level linearly across its cell of that mesh, found the chemical potential at 300 K, and averaged the number of open channels over the electrons' energies. The bulk's values are calculated likewise, along the same direction. The nominal diameter and cross-section are those of a cylinder that holds the conductor's atoms at the bulk's mean volume for an atom. The excess energy is at 0 K, over as much of the bulk crystal as its atoms make. 1 fΩ m² is 10⁻¹⁵ Ω m², and one quantum is 77.5 µS.", "structure_found_by": "Of the round cuts of about this diameter through the crystal, we took the one that breaks the fewest bonds for its girth and keeps near the formula, by a count of bonds and not by DFT. It keeps r²SCAN's bulk lattice along its axis, in the shortest repeat. PBEsol relaxed all its atoms, both as cut and from a shaken start with no symmetry. The shaken one ended 0.014 eV lower, and r²SCAN then relaxed that. Longer repeats and other packings weren't searched, so it needn't be the lowest form, and a real wire might reconstruct or break up. r²SCAN's relaxation has 0.1 eV of smearing, and k-points that span 80 Å or more. With those it also tried a start with parallel moments and one with mixed signs. The cell is 0.038 eV lower with moments, so it was relaxed again with them, and the other methods start from those. Each method's final run also started from larger moments, whose state is taken, with no further relaxation, if it's over 3 meV lower. r²SCAN was also searched again with its final run's settings, from parallel and mixed moments, and the lowest settled state is taken if it's over 3 meV lower, in that method alone and with no further relaxation. Another magnetic order may be lower still.", "tests": "Our sums gave free electrons' exact conductance within 1% in one, two and three dimensions, but they can miscount at a node or a small gap, usually upwards, unless the mesh there is very fine. Several metals' bulk conductances are within about 1% of those that a second code, our DFT code, gave by another method, and CoSi's and CuAl2's within 3%. A finer mesh moved most tested bulks' by at most about 1%. In six wires, of Cu, Ru, Mo, NiAl, CoSi and NbAs, a cutoff of 600 eV, 5 Å more vacuum or denser k-points in the self-consistent run moved r²SCAN's conductance by at most 1.3%, its excess energy by 0.2% and its work function by 0.09 eV (2%). Two other settings matter more. ", "lab_check": "The conductance hasn't been checked against measurements. The work functions missed our check, on 24 clean faces of ten elements, in films of 1.5 nm or more, against Derry, Kern and Worth's recommended values (as arXiv:1902.07811 quotes them). On average r²SCAN's were 0.28 eV (5.9%) off, PBEsol's 0.20 eV (4.2%) and RPBE's 0.41 eV (8.7%), mostly too low, where our mark was 5%. Their changes between faces were 38 to 43% off, against a mark of 35%, though about 89% had the right sign.", "doubts": ["Some of these results are doubtful; see the notes after them."], "results": {"r²SCAN": {"ballistic_conductance_along": {"[111]": {"in_quanta_of_2e2_over_h": 6.12, "per_area_of_the_cross_section_per_fOhm_m2": 0.653, "the_bulk's_per_fOhm_m2": 1.38, "over_the_bulk's": 0.474, "quanta_with_the_chemical_potential_shifted_by_eV": {"-0.2": 5.9, "-0.1": 6.5, "+0.1": 6.52, "+0.2": 5.39}, "percent_in_the_up_spin": 43}}, "density_of_states_at_the_chemical_potential_per_eV_and_atom_of_the_conductor": 0.673, "the_bulk's_density_of_states": 0.623, "work_function_eV": 4.88, "excess_energy_eV_per_atom": 0.983, "excess_energy_per_nominal_surface_J_m2": 2.81}, "PBEsol": {"lengths_scaled_by": 0.9991, "ballistic_conductance_along": {"[111]": {"in_quanta_of_2e2_over_h": 6.9, "per_area_of_the_cross_section_per_fOhm_m2": 0.737, "the_bulk's_per_fOhm_m2": 1.39, "over_the_bulk's": 0.529, "quanta_with_the_chemical_potential_shifted_by_eV": {"-0.2": 6.51, "-0.1": 6.83, "+0.1": 6.02, "+0.2": 4.85}, "percent_in_the_up_spin": 46, "conductivity_over_the_bulk's_if_all_states_had_one_lifetime": 0.155}}, "density_of_states_at_the_chemical_potential_per_eV_and_atom_of_the_conductor": 0.992, "the_bulk's_density_of_states": 0.643, "work_function_eV": 4.93, "excess_energy_eV_per_atom": 1.005, "excess_energy_per_nominal_surface_J_m2": 2.88, "moments_in_the_atoms'_spheres_muB": {"least": 0.0, "most": 0.29, "sum": 1.3}}, "RPBE": {"lengths_scaled_by": 1.0117, "ballistic_conductance_along": {"[111]": {"in_quanta_of_2e2_over_h": 6.98, "per_area_of_the_cross_section_per_fOhm_m2": 0.728, "the_bulk's_per_fOhm_m2": 1.35, "over_the_bulk's": 0.537, "quanta_with_the_chemical_potential_shifted_by_eV": {"-0.2": 6.15, "-0.1": 6.66, "+0.1": 6.24, "+0.2": 5.03}, "percent_in_the_up_spin": 45}}, "density_of_states_at_the_chemical_potential_per_eV_and_atom_of_the_conductor": 0.92, "the_bulk's_density_of_states": 0.683, "work_function_eV": 4.72, "excess_energy_eV_per_atom": 0.853, "excess_energy_per_nominal_surface_J_m2": 2.38, "moments_in_the_atoms'_spheres_muB": {"most": 0.41, "sum": 1.81}}, "PBEsol+SOC": {"no_result": "It's magnetic in PBEsol, and we added spin–orbit coupling only where there are no moments."}}, "agreement_on_the_conductance_per_area": {"[111]": {"range_across_methods_as_percent_of_their_mean": 12, "it_is": "below the bulk's in every method"}}, "inside_the_wire": {"about": "In r²SCAN. The shares of the conductance along [111] weigh each state by its projections on the atoms' spheres, which favour d orbitals.", "a_bond_joins_atoms_of_the_ideal_cut_within_A": 3.12, "percent_of_the_bulk's_bonds_lost": 27, "mean_change_in_a_bond's_length_percent": -0.7, "widest_distance_across_between_nuclei_A": 8.8, "percent_of_atoms_that_lost_a_bond": 71, "percent_of_the_conductance_on_those": 76}, "structure_in_r²SCAN": {"repeat_A": [[5.192, 0.0, 0.0]], "currents'_directions": {"[111]": [1.0, 0.0, 0.0]}, "atoms_A": [["Al", -0.085, 5.479, 7.557], ["Os", 2.492, 5.579, 7.479], ["Os", 4.423, 4.333, 9.678], ["Al", 1.807, 4.44, 9.604], ["Al", 3.451, 3.287, 7.702], ["Os", 0.867, 3.157, 7.567], ["Al", 3.463, 6.618, 9.465], ["Os", 0.856, 6.761, 9.59], ["Al", 1.854, 8.108, 7.512], ["Os", 4.434, 7.961, 7.501], ["Os", 4.115, 4.284, 5.442], ["Al", 1.485, 4.462, 5.347], ["Al", 3.119, 6.777, 5.333], ["Os", 0.5, 6.841, 5.632], ["Al", -0.152, 1.797, 9.635], ["Os", 2.462, 1.963, 9.669], ["Os", 2.784, 5.638, 11.72], ["Al", 0.22, 5.468, 11.809], ["Os", 1.201, 3.084, 11.528], ["Al", 3.776, 3.148, 11.822], ["Al", 0.328, 9.284, 9.498], ["Al", 0.235, 1.946, 5.43], ["Os", 2.942, 9.013, 9.68], ["Os", 2.827, 2.101, 5.641], ["Os", 3.982, 0.895, 7.451], ["Al", 1.487, 7.98, 11.727], ["Al", 1.41, 0.638, 7.672], ["Os", 4.083, 7.831, 11.514]], "their_moments_muB": [0.0, 0.0, 0.0, 0.0, 0.0, 0.0, 0.0, 0.0, 0.0, 0.0]}, "notes_on_the_results": {"doubts": ["It has moments in r²SCAN, unlike the bulk in these runs. r²SCAN tends to overestimate a metal's moments, so they may be too large or spurious.", "The methods differ by over half on the largest moment, which is part of their spread."]}, "run_times": ["r²SCAN relaxation of a bulk crystal, in VASP (2 atoms): 13 s on 16 vCPUs (AMD EPYC).", "r²SCAN bands of a bulk crystal, in VASP (2 atoms): 427 s on 16 vCPUs (AMD EPYC).", "PBEsol relaxation of a bulk crystal, in VASP, 2 runs (2 atoms): 7 to 10 s each on 16 vCPUs (AMD EPYC, Intel Xeon).", "PBEsol bands of a bulk crystal, in VASP (2 atoms): 176 s on 16 vCPUs (AMD EPYC).", "RPBE relaxation of a bulk crystal, in VASP, 2 runs (2 atoms): 8 to 12 s each on 16 vCPUs (AMD EPYC).", "RPBE bands of a bulk crystal, in VASP (2 atoms): 134 s on 16 vCPUs (Intel Xeon).", "PBEsol bands with spin–orbit coupling of a bulk crystal, in VASP (2 atoms): 697 s on 16 vCPUs (AMD EPYC).", "PBEsol relaxation of a wire, in VASP, which ended unfinished (28 atoms): 1,120 s on 32 vCPUs (AMD EPYC).", "PBEsol relaxation of a wire, in VASP, 2 runs (28 atoms): 198 to 586 s each on 32 vCPUs (AMD EPYC).", "r²SCAN relaxation of a wire, in VASP, 2 runs (28 atoms): 1,321 to 1,540 s each on 32 vCPUs (AMD EPYC, Intel Xeon).", "r²SCAN single point of a wire, in VASP, 5 runs (28 atoms): 758 to 1,762 s each on 32 vCPUs (AMD EPYC).", "r²SCAN relaxation of a wire, in VASP, which ended unfinished, 3 runs (28 atoms): 1,314 to 2,446 s each on 32 vCPUs (AMD EPYC).", "r²SCAN bands of a wire, in VASP (28 atoms): 3,370 s on 32 vCPUs (AMD EPYC).", "r²SCAN single point of a bulk crystal, in VASP (2 atoms): 67 s on 16 vCPUs (Intel Xeon).", "PBEsol bands of a wire, in VASP (28 atoms): 1,793 s on 32 vCPUs (AMD EPYC).", "PBEsol single point of a wire, in VASP (28 atoms): 316 s on 32 vCPUs (AMD EPYC).", "PBEsol single point of a bulk crystal, in VASP (2 atoms): 35 s on 16 vCPUs (AMD EPYC).", "RPBE bands of a wire, in VASP (28 atoms): 1,521 s on 32 vCPUs (AMD EPYC).", "RPBE single point of a wire, in VASP (28 atoms): 355 s on 32 vCPUs (Intel Xeon).", "RPBE single point of a bulk crystal, in VASP (2 atoms): 24 s on 16 vCPUs (AMD EPYC)."]}